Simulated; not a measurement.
{"film": "amorphous Y₂Si₂O₇", "guest": "W", "charge": "+3", "method": "Plane-wave PAW DFT in our DFT code, at Γ, in fixed periodic cells with one added atom of the guest. Many starts were proposed by a learned potential, and r²SCAN found every structure here, with a cutoff of 330 eV, coarse grids and a held total spin. Energies are single points at those structures, with a free spin and the program's search for lower electronic states, in r²SCAN, r²SCAN+rVV10 and PBEsol at 570 eV, and in HSE06 and DD-PBE0 at 510 eV. (The cutoffs are smooth, and the program's warnings quote their upper ends, 10% higher.) Another method may prefer another site, spin or path than r²SCAN's. DD-PBE0 is PBE0 with 1/ε∞ of exact exchange, here 0.32. A full shell with a wide gap was tested for a magnetic state only in r²SCAN. There is no spin–orbit coupling, and no thermal or zero-point term. A cell's highest filled and lowest empty Kohn–Sham levels are given where they lie at the guest, shifted for its images, which can put them outside the gap.", "cells": "The film is modelled by 5 periodic cells, with no surface, which were chosen from 8 for a low energy and a wide gap. They were quenched from the melt, with springs to keep hot anions from pairing: 5 by the learned potential NEP89, under 1 GPa, at a median of about 9 K/ps. The learned potential PET-MAD-S 1.6 then annealed each briefly and kept whichever of 210 or more local disturbances lowered it, and r²SCAN+rVV10 relaxed it to zero stress. This record uses 2 of them.", "check_against_measurements": "This film and charge haven't been checked. In the method's main check, which it missed, singly charged ions' barriers in SiO₂ and As₂Se₃ were about a quarter too low. Six looser comparisons were from 56% too low to 31% too high, and four disputed or doubtful measurements were missed by factors of 2 to 9.", "known_errors": "Cells' barriers scatter by a median 21% of their mean. A missed chain leaves a barrier too high, and a missed site too low. Searched twice as hard from another seed, 11 barriers under 2.8 eV moved by a mean of 7% (37% at worst). Higher ones are usually too high: 11 moved by a mean of 12% (39% at worst), mostly downwards. The RPA, at r²SCAN's structures, differed from 113 full shells' barriers by a mean of 4%, and VASP's r²SCAN from 14 barriers by 1%. In cells four times as large, 9 barriers at charge +1 moved by a mean of 1.4%, and 3 other saddles weren't found again. Real films have rarer and deeper traps, and other defects, than a few small cells do.", "film_alone": {"atoms_in_a_cell": {"O": 70, "Si": 20, "Y": 20}, "density_g_per_cm3": 4.04, "r²SCAN_permittivity_at_Γ_as_a_median_of_three_cells": {"static": 10.99, "optical": 3.09}, "gap_at_Γ_eV": {"r²SCAN": 4.9, "r²SCAN+rVV10": 4.79, "PBEsol": 4.26, "HSE06": 6.02, "DD-PBE0": 7.46}}, "definitions": "A cell's barrier is the highest top on the lowest chain of hops found that takes the guest from its lowest site to a site at least 10 Å away, and counts from the lowest site. The search, in r²SCAN, pulled the guest from the low sites in many directions, ran elastic bands between some of them, converged the saddles that mattered, and relaxed to both sides of each. The other methods were run only at the first site and r²SCAN's one or two highest tops, so they can miss their own highest. It's that atom's own barrier, with no field and no other defect. The charge is the whole cell's, and the barrier has no correction for its images. The film's strain energy is that of its atoms as they stand, with the guest taken away, over the untouched film. Its lasting change compares the last site with the first, each emptied and relaxed. Two of the film's atoms count as bonded up to 0.33 Å over their covalent radii's sum, unless both are Si, Ge, B or P and they share two or more N, O or C neighbours. A bond is listed as broken or made only if their distance also changes by over 0.5 Å, and a metal's contacts with metals, Si or Ge aren't listed.", "this_charge's_mean_energy_over_the_stablest_at_mid-gap_eV": {"r²SCAN": 0.0, "HSE06": 0.17}, "methods_spread_percent_of_r²SCAN's": 10, "methods_agree_on_the_cells'_order": true, "rates": {"about": "log₁₀ of the rate a second of such a move, from each method's mean barrier, with an assumed prefactor of 10¹³ a second, no field, and the film and the charge unchanged. An error of 0.2 eV is 1.5 powers of ten at 400 °C.", "100 °C": {"r²SCAN": -69.7, "r²SCAN+rVV10": -69.5, "PBEsol": -62.5, "HSE06": -69.7, "DD-PBE0": -70.9, "r²SCAN's_slowest_and_fastest_cells": [-78.8, -60.7]}, "400 °C": {"r²SCAN": -32.8, "r²SCAN+rVV10": -32.7, "PBEsol": -28.9, "HSE06": -32.8, "DD-PBE0": -33.5, "r²SCAN's_slowest_and_fastest_cells": [-37.9, -27.8]}}, "by_cell": {"cell 1": {"search": "3 paths that a learned potential proposed, 269 pulls (13 of them drawing together atoms of the film that had lost a bond) and 15 bands met 215 sites and 14 converged saddles, in 13,790 force calls, of which the last 7,471 gained little or nothing.", "r²SCAN": {"lowest_site": {"film's_bonds_changed": {"broken": {"Y–O": 10, "Si–O": 1}, "made": {"Y–O": 5, "Si–O": 1}}, "neighbours_Å": "O 1.96, O 1.99, O 2.13, O 2.14, O 2.19", "guest's_Bader_charge_e": 1.9, "cell's_moment_μB": 3.0, "guest's_Hirshfeld_moment_μB": 2.22, "highest_filled_level": {"over_the_film's_valence_edge_eV": 2.12, "share_on_the_guest": 0.6}, "lowest_empty_level": {"over_the_film's_valence_edge_eV": 3.68, "share_on_the_guest": 0.43}, "film's_strain_energy_eV": 5.3}, "highest_top": {"distance_from_the_lowest_site_Å": 5.6, "film's_bonds_changed_since_then": {"broken": {"Y–O": 11, "Si–O": 1}, "made": {"Y–O": 12, "Si–O": 1}}, "neighbours_Å": "O 1.97, O 2.03, O 2.03, O 2.10, O 2.57, Y 3.47", "guest's_Bader_charge_e": 1.83, "cell's_moment_μB": 3.0, "guest's_Hirshfeld_moment_μB": 2.29, "highest_filled_level": {"over_the_film's_valence_edge_eV": 0.23, "share_on_the_guest": 0.65}, "lowest_empty_level": {"over_the_film's_valence_edge_eV": 1.65, "share_on_the_guest": 0.62}, "film's_strain_energy_eV": 6.96, "atoms_within_3.6_Å_of_the_guest_xyz": "O 0.47 -1.41 1.30; O -0.80 0.52 1.79; O -0.62 0.61 -1.83; O 1.24 -0.96 -1.40; Si 1.00 0.48 -2.15; O 1.57 1.65 -1.19; Si -0.79 -1.10 2.31; O -2.21 -1.65 1.76; Y 2.10 -2.58 0.13; Si -1.73 1.88 2.17; O 0.09 -3.31 -0.62; O 3.24 -0.52 0.89; Y 1.13 3.25 0.46; Y -3.43 -0.46 0.27; O -0.76 3.04 1.68"}, "hops": [{"top_eV": 2.96, "next_site_eV": 1.11, "guest_moves_Å": 0.4, "film's_largest_move_Å": 1.5, "lesser_sites_passed": 2}, {"top_eV": 3.53, "next_site_eV": 2.91, "guest_moves_Å": 1.5, "film's_largest_move_Å": 1.6, "lesser_sites_passed": 1}, {"top_eV": 4.23, "neighbours_at_the_top_Å": "O 1.86, O 1.91, O 1.99, O 2.84, O 2.87, O 2.87", "next_site_eV": 2.84, "neighbours_there_Å": "O 1.97, O 2.02, O 2.06, O 2.19, O 2.20, O 2.26", "guest_moves_Å": 3.0, "film's_largest_move_Å": 2.6, "lesser_sites_passed": 2}, {"top_eV": 6.79, "neighbours_at_the_top_Å": "O 1.97, O 2.03, O 2.03, O 2.10, O 2.57, Y 3.47", "next_site_eV": 3.15, "guest_moves_Å": 4.0, "film's_largest_move_Å": 1.5, "lesser_sites_passed": 3}, {"top_eV": 4.53, "next_site_eV": 3.31, "guest_moves_Å": 0.7, "film's_largest_move_Å": 1.8, "lesser_sites_passed": 1}, {"top_eV": 4.42, "neighbours_at_the_top_Å": "O 2.00, O 2.10, O 2.11, O 2.12, O 2.13, O 2.71", "next_site_eV": 4.2, "neighbours_there_Å": "O 2.00, O 2.02, O 2.07, O 2.12, O 2.13", "guest_moves_Å": 1.9, "film's_largest_move_Å": 1.9, "lesser_sites_passed": 1}], "film's_bonds_changed_at_the_end": {"broken": {"Y–O": 18, "Si–O": 1}, "made": {"Y–O": 20, "Si–O": 1}}, "lasting_change_in_the_film_eV": -0.33}}}, "run_times": ["further relaxations at one charge, in r²SCAN at the searches' cutoff, in our DFT code, 2 runs (111 atoms): 175 to 187 s each on one H100.", "a stretch of the search for hops, in r²SCAN at the searches' cutoff, in our DFT code, 4 runs (111 atoms): 879 to 3,770 s each on one H100.", "searches for saddles and their ends with a learned potential, and not DFT, 4 runs (111 atoms): 321 to 880 s each on one shared H100.", "saddles from proposed paths, in r²SCAN at the searches' cutoff, in our DFT code (111 atoms): 187 s on one H100.", "bands that could complete a lower chain, in r²SCAN at the searches' cutoff, in our DFT code (111 atoms): 84 s on one H100.", "single points in r²SCAN, with the search for lower states, in our DFT code, 8 runs (110 to 111 atoms): 86 to 1,468 s each on 8 vCPUs (AMD EPYC 9755).", "single points in r²SCAN, then r²SCAN+rVV10, then PBEsol, with the search for lower states, in our DFT code, 4 runs (111 atoms): 232 to 381 s each on 8 vCPUs (AMD EPYC 9755).", "single points in HSE06, then DD-PBE0, with the search for lower states, in our DFT code, 4 runs (111 atoms): 32 to 52 s each on one H100.", "relaxations of the film with the guest taken out, in r²SCAN at the searches' cutoff, in our DFT code, 2 runs (110 atoms): 388 to 712 s each on 4 vCPUs (AMD EPYC 9755)."]}